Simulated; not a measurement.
{"formula": "CsK5F6", "space_group": "C2/m", "property": "Bader charges", "method": {"name": "r²SCAN, with Bader's analysis of the density", "program": "our DFT code", "known_error": "In our tests on over 100 crystals, our DFT code's and VASP's mean charges of an element differed by 0.01 e in the median, and by about 0.3 e at most, in perchlorates, where our DFT code's match a calculation with all the electrons."}, "notes": ["A Bader charge is not an oxidation state: in a salt it's usually smaller, and in an alloy it also counts how the atoms share the space.", "Our own script averages the atoms' charges, and gives any maximum of the density on a bond between two like atoms of a non-metal or metalloid to those atoms.", "The remaining notes are on the crystal's structure and ground state.", "The gap of a halide in r²SCAN is typically 25 to 35% too narrow, by our tests."], "values": {"mean_charges_e": {"Cs": 0.88, "K": 0.87, "F": -0.88}, "mean_basin_volumes_Å3": {"Cs": 33.7, "K": 19.9, "F": 18.3}}, "structure": {"cell": {"a": 6.683, "b": 11.56, "c": 6.665, "beta": 109.62}, "sites": [["Cs", "2a", 0, 0, 0], ["K", "2d", 0, 0.5, 0.5], ["K", "4g", 0, 0.3332, 0], ["K", "4h", 0, 0.1655, 0.5], ["F", "4i", 0.2663, 0, 0.7378], ["F", "8j", 0.2358, 0.3224, 0.7419]], "relaxed_in": "r²SCAN", "starting_structure": "a calculated one from the Alexandria database"}, "ground_state": {"method": "r²SCAN", "program": "our DFT code", "energy_above_hull_meV_per_atom": 19, "magnetic_order": "none"}, "run_times": {"this_property": ["Our DFT code, r²SCAN single point with Bader charges (12 atoms, 180 k-points): 26 s on 4 vCPUs (Intel Xeon)."]}}